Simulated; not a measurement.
{"material": "amorphous SiO₂/largely crystalline HfO₂ with an oxide layer of 75% Ba and 25% Eu", "family": "dipole layers between amorphous silica and largely crystalline hafnia", "design": {"dopant": "Eu", "codopant": "Ba", "share": 75}, "added_cations_1e14_per_cm2": {"Ba": 5.44, "Eu": 1.81}, "method": "Learned potentials made this structure. NEP89 quenched the two films, and PET-MAD relaxed them, and then, with every mass set to 25 u, melted the middle of the stack at 5000 K, held it at 3200 K for 4.5 ps, cooled it to 1400 K in 9 ps and then to 100 K, and relaxed it. r²SCAN in VASP at 420 eV (PAW, Γ point, dipole correction) then relaxed it for up to 12 steps, towards 0.12 eV/Å. Atoms tagged 0 stayed where the potentials put them, and those tagged 2 moved as one body. A threshold shift is the vacuum step of a blank, which is the same stack with a layer of HfO₂, less this stack's. The learned potential is poor for open 4f shells, so it melted Y in place of Eu, and only the DFT relaxation tells the two apart. There Eu is trivalent, with its 4f electrons held in the core, so their levels are left out of the gap. Our DFT code has no PAW file of Eu, Gd or Yb with 4f in the core, so VASP calculated these cells. The undoped ones are our DFT code's.", "check_against_measurements": "This method missed its check: for six elements, differences between mean shifts were 0.32 V off, where 0.25 was allowed and predicting no change gives 0.44. That supports a large change's direction, and not its size. The other quantities are unchecked. No measured shift was compared for Ba. No measured shift was compared for Eu.", "limits": "There is no silicon channel, gate metal or fixed charge, and the layer was put at the interface by hand. The potentials have no explicit long-range electrostatics. PET-MAD's energies favour large dipoles more than r²SCAN's do, so it probably exaggerates differences between layers. The slab's free faces can set its gap. The melt's height is fixed by an assumed volume for each oxide, which the added thickness mostly repeats.", "note": "This is one small glass. Its step scatters from glass to glass by 0.6 to 1.2 V, depending on the layer, so only the mean of many is a prediction. A state's shares are of its weight inside VASP's PAW spheres, and another division would give other shares.", "zero_of_the_shifts": "The blank only adds HfO₂ to HfO₂, which should shift nothing, yet its vacuum step lies 0.26 ± 0.05 V from that of the stack with no layer, for an unknown cause. So the zero of these shifts is unsure by about that much, and those from the blank were mostly more negative than the measured ones.", "threshold_shift_of_all_cells_V": {"mean": -1.198, "standard_error": 0.086, "cells": 127, "mean_from_the_stack_with_no_layer": -0.934}, "r2SCAN": {"vacuum_step_hafnia_less_silica_eV": -1.331, "slab_gap_eV": 3.58, "highest_filled_state_shares": {"O": 0.88, "Si": 0.0, "Hf": 0.01, "Ba": 0.02, "Eu": 0.09}, "lowest_empty_state_shares": {"O": 0.3, "Si": 0.02, "Hf": 0.37, "Ba": 0.23, "Eu": 0.07}, "threshold_shift_V": -0.349, "largest_force_left_eV_per_angstrom": 0.334, "dopants": {"Ba": {"effective_coordination_number": 4.76, "oxygen_bond_angstrom": 2.647, "share_of_its_oxygens_on_Si": 0.57, "share_of_its_oxygens_on_Hf": 0.39}, "Eu": {"effective_coordination_number": 5.11, "oxygen_bond_angstrom": 2.285, "share_of_its_oxygens_on_Si": 0.27, "share_of_its_oxygens_on_Hf": 0.64}}, "Si_O_Si_bridges": 45, "oxygens_on_one_Si": 7, "O_O_bonds": 0}, "structure_from_the_learned_potentials": {"cell_angstrom": [10.5, 10.5, 30.0], "elements": "O O Si O O Si O Si Si O O O Si O O O O O O O O O O Si O O O O O Si Si O Si Si O O O O Si O O O O Si Si O Si Si Si O O Si Si O Si O O O Si O O O Si O Si O O Si O O O Si O O Hf O O O Hf O Hf O O O O O O Hf O O Hf O O O O O Hf O Hf O Hf O Hf O Hf Hf O Hf Hf Hf O Hf O O Hf O O Hf O Hf O Hf O O O O O O O O Hf Hf O Hf O O O O Hf O Hf O O O O Ba O Ba Ba O O Ba O O Eu O O Ba Eu O Ba", "tags": "10111001000001111011110001100110010111100010001010000010110100100001101012122121121112211211112112221122221222212121212211221221111211122221121211111111111111111", "positions_angstrom": [[6.524, 7.241, 11.364], [4.267, 9.809, 8.909], [2.111, 1.27, 11.838], [9.156, 2.565, 13.361], [0.585, 1.811, 11.758], [1.011, 0.326, 6.862], [6.202, 9.382, 6.989], [7.682, 1.97, 13.268], [4.406, 6.244, 7.331], [1.91, 1.123, 5.761], [3.037, 5.492, 7.722], [6.726, 3.792, 5.301], [10.164, 8.204, 6.749], [1.097, 6.48, 10.126], [8.165, 9.19, 11.626], [1.778, 7.859, 12.938], [9.097, 3.763, 11.266], [7.624, 4.59, 7.719], [2.247, 9.001, 10.428], [6.306, 8.846, 13.484], [0.674, 3.607, 13.814], [2.752, 1.051, 10.348], [8.337, 10.475, 7.979], [10.288, 6.881, 9.291], [7.386, 8.302, 9.028], [1.807, 3.969, 9.415], [6.627, 2.7, 14.217], [5.408, 3.419, 7.583], [9.9, 5.67, 8.285], [2.627, 8.803, 12.013], [7.828, 9.368, 13.245], [10.489, 1.35, 7.568], [3.357, 1.663, 6.287], [1.848, 5.068, 10.62], [8.288, 2.269, 6.648], [0.775, 4.499, 11.688], [3.289, 5.32, 11.174], [3.035, 3.997, 14.936], [7.74, 7.992, 10.581], [9.252, 4.658, 5.797], [2.946, 2.609, 7.568], [0.332, 9.541, 6.136], [2.394, 10.352, 12.618], [2.288, 4.052, 7.897], [7.985, 3.82, 6.329], [8.599, 2.178, 9.283], [7.941, 2.929, 10.549], [4.647, 9.438, 7.368], [2.773, 10.181, 9.447], [0.233, 6.815, 6.114], [1.908, 10.267, 8.086], [6.268, 4.406, 8.572], [8.918, 1.454, 7.886], [4.84, 5.424, 5.965], [2.088, 2.93, 14.185], [10.433, 8.205, 8.363], [4.211, 8.435, 12.092], [6.647, 3.859, 10.041], [7.622, 9.087, 7.643], [9.111, 7.083, 10.447], [4.16, 0.255, 6.515], [5.475, 5.844, 8.539], [10.358, 3.204, 12.352], [4.175, 7.852, 7.121], [10.364, 5.351, 6.753], [8.543, 8.26, 6.59], [1.026, 4.237, 6.896], [5.523, 7.662, 12.647], [5.321, 6.443, 13.644], [4.233, 2.712, 5.371], [7.198, 2.001, 11.675], [5.255, 3.833, 5.986], [8.64, 5.596, 19.54], [6.726, 0.76, 24.638], [7.014, 2.348, 20.528], [6.729, 4.26, 24.648], [1.475, 0.758, 24.639], [8.08, 0.519, 20.345], [2.77, 9.501, 24.27], [8.965, 0.538, 17.344], [6.982, 6.169, 20.534], [9.496, 2.508, 22.879], [5.614, 0.772, 21.044], [8.609, 2.816, 19.315], [0.77, 4.14, 17.321], [9.168, 7.76, 24.691], [6.774, 6.007, 22.687], [4.508, 4.34, 19.258], [5.794, 6.148, 18.968], [6.771, 9.51, 22.681], [1.906, 6.04, 20.598], [0.662, 2.261, 19.003], [3.247, 5.981, 19.007], [5.59, 7.76, 21.022], [6.775, 2.516, 22.685], [0.621, 6.148, 18.989], [10.174, 4.199, 18.96], [1.523, 6.004, 22.687], [2.773, 2.504, 24.273], [6.727, 7.761, 24.64], [6.754, 9.505, 20.613], [4.13, 1.023, 17.157], [8.022, 9.507, 24.265], [4.243, 9.503, 22.879], [0.109, 0.758, 23.165], [8.023, 2.506, 24.269], [3.044, 4.296, 20.876], [8.023, 6.007, 24.272], [2.772, 6.002, 24.274], [0.108, 7.757, 23.166], [3.916, 7.754, 24.697], [4.245, 0.707, 19.133], [3.921, 4.252, 24.699], [1.948, 1.667, 15.2], [5.357, 7.754, 23.169], [0.367, 7.727, 21.059], [4.245, 6.004, 22.886], [9.691, 0.87, 19.15], [1.475, 7.754, 24.642], [0.112, 4.257, 23.169], [6.039, 4.266, 20.88], [1.647, 9.498, 20.515], [9.168, 0.754, 24.69], [9.494, 9.508, 22.874], [4.232, 7.709, 17.058], [3.916, 0.749, 24.692], [1.525, 2.514, 22.686], [2.884, 7.819, 20.698], [0.452, 4.214, 20.878], [0.352, 0.749, 21.055], [4.254, 7.849, 19.032], [5.362, 4.256, 23.173], [4.521, 4.204, 17.289], [1.889, 2.494, 20.633], [3.264, 2.618, 19.094], [4.248, 2.507, 22.885], [1.521, 9.505, 22.683], [9.171, 4.255, 24.693], [5.357, 0.754, 23.167], [8.847, 7.69, 17.451], [9.657, 7.535, 19.231], [1.478, 4.257, 24.647], [5.613, 9.556, 18.985], [9.496, 6.007, 22.883], [8.844, 8.548, 14.182], [6.657, 1.802, 16.607], [5.79, 2.363, 19.025], [4.919, 4.148, 12.54], [10.298, 6.605, 12.951], [2.99, 9.532, 18.882], [2.863, 2.39, 12.778], [3.068, 9.77, 15.424], [8.075, 7.985, 20.417], [1.053, 8.523, 16.05], [9.634, 9.221, 16.202], [7.823, 0.404, 13.748], [0.076, 9.458, 19.086], [2.038, 6.243, 16.519], [2.702, 2.847, 16.93], [2.881, 0.709, 20.735], [6.05, 6.262, 16.222]]}, "structure_after_r2SCAN": {"cell_angstrom": [10.5, 10.5, 30.0], "elements": "O O Si O O Si O Si Si O O O Si O O O O O O O O O O Si O O O O O Si Si O Si Si O O O O Si O O O O Si Si O Si Si Si O O Si Si O Si O O O Si O O O Si O Si O O Si O O O Si O O Hf O O O Hf O Hf O O O O O O Hf O O Hf O O O O O Hf O Hf O Hf O Hf O Hf Hf O Hf Hf Hf O Hf O O Hf O O Hf O Hf O Hf O O O O O O O O Hf Hf O Hf O O O O Hf O Hf O O O O Ba O Ba Ba O O Ba O O Eu O O Ba Eu O Ba", "tags": "10111001000001111011110001100110010111100010001010000010110100100001101012122121121112211211112112221122221222212121212211221221111211122221121211111111111111111", "positions_angstrom": [[6.535, 7.261, 11.367], [4.267, 9.809, 8.909], [2.079, 1.226, 11.794], [9.156, 2.464, 13.343], [0.55, 1.759, 11.698], [1.011, 0.326, 6.862], [6.202, 9.382, 6.989], [7.637, 1.973, 13.14], [4.406, 6.244, 7.331], [1.91, 1.123, 5.761], [3.037, 5.492, 7.722], [6.726, 3.792, 5.301], [10.164, 8.204, 6.749], [1.06, 6.449, 10.161], [8.148, 9.261, 11.556], [1.953, 7.703, 12.893], [9.099, 3.772, 11.316], [7.624, 4.59, 7.719], [2.362, 8.938, 10.46], [6.624, 8.63, 13.599], [0.719, 3.421, 13.828], [2.719, 1.013, 10.314], [8.337, 10.475, 7.979], [10.288, 6.881, 9.291], [7.386, 8.302, 9.028], [1.787, 3.959, 9.409], [6.631, 2.807, 14.04], [5.408, 3.419, 7.583], [9.9, 5.67, 8.285], [2.721, 8.798, 12.064], [8.012, 9.423, 13.2], [10.489, 1.35, 7.568], [3.357, 1.663, 6.287], [1.856, 5.049, 10.62], [8.288, 2.269, 6.648], [0.832, 4.443, 11.728], [3.319, 5.367, 11.076], [3.24, 4.174, 14.51], [7.748, 8.015, 10.57], [9.252, 4.658, 5.797], [2.946, 2.609, 7.568], [0.332, 9.541, 6.136], [2.326, 10.323, 12.61], [2.288, 4.052, 7.897], [7.985, 3.82, 6.329], [8.599, 2.178, 9.283], [7.968, 2.954, 10.525], [4.647, 9.438, 7.368], [2.773, 10.136, 9.447], [0.233, 6.815, 6.114], [1.908, 10.267, 8.086], [6.268, 4.406, 8.572], [8.918, 1.454, 7.886], [4.84, 5.424, 5.965], [2.243, 2.972, 14.095], [10.433, 8.205, 8.363], [4.363, 8.648, 12.247], [6.679, 3.892, 10.04], [7.622, 9.087, 7.643], [9.111, 7.097, 10.446], [4.16, 0.255, 6.515], [5.475, 5.844, 8.539], [10.384, 3.146, 12.361], [4.175, 7.852, 7.121], [10.364, 5.351, 6.753], [8.543, 8.26, 6.59], [1.026, 4.237, 6.896], [5.609, 7.694, 12.685], [5.283, 6.488, 13.664], [4.233, 2.712, 5.371], [7.22, 1.941, 11.556], [5.255, 3.833, 5.986], [9.642, 6.196, 19.112], [7.801, 1.344, 24.21], [8.037, 2.935, 20.119], [7.804, 4.843, 24.22], [2.55, 1.342, 24.21], [9.101, 1.101, 19.896], [3.845, 10.084, 23.841], [9.975, 1.07, 17.012], [7.999, 6.754, 20.104], [10.571, 3.091, 22.45], [6.662, 1.36, 20.631], [9.652, 3.399, 18.972], [1.488, 4.771, 16.858], [10.243, 8.343, 24.262], [7.849, 6.59, 22.258], [5.468, 4.928, 18.848], [6.808, 6.693, 18.545], [7.846, 10.093, 22.252], [2.919, 6.642, 20.183], [1.738, 2.879, 18.556], [4.268, 6.596, 18.638], [6.64, 8.341, 20.597], [7.85, 3.1, 22.256], [1.637, 6.724, 18.599], [11.134, 4.824, 18.588], [2.598, 6.588, 22.258], [3.848, 3.087, 23.844], [7.802, 8.345, 24.211], [7.814, 10.087, 20.192], [5.099, 1.588, 16.836], [9.097, 10.09, 23.836], [5.318, 10.086, 22.45], [1.184, 1.341, 22.736], [9.098, 3.089, 23.84], [4.055, 4.898, 20.453], [9.098, 6.59, 23.843], [3.847, 6.585, 23.845], [1.183, 8.34, 22.737], [4.991, 8.337, 24.268], [5.273, 1.28, 18.793], [4.996, 4.836, 24.27], [2.381, 1.83, 15.237], [6.432, 8.338, 22.74], [1.412, 8.31, 20.65], [5.32, 6.588, 22.457], [10.745, 1.469, 18.757], [2.55, 8.337, 24.213], [1.187, 4.841, 22.74], [7.061, 4.85, 20.478], [2.694, 10.08, 20.117], [10.242, 1.338, 24.261], [10.569, 10.092, 22.445], [5.236, 8.292, 16.706], [4.99, 1.332, 24.263], [2.6, 3.097, 22.257], [3.916, 8.412, 20.318], [1.479, 4.791, 20.497], [1.391, 1.373, 20.639], [5.264, 8.428, 18.669], [6.437, 4.84, 22.744], [5.281, 4.821, 16.881], [2.91, 3.081, 20.237], [4.321, 3.169, 18.784], [5.323, 3.09, 22.457], [2.596, 10.088, 22.254], [10.246, 4.839, 24.264], [6.432, 1.338, 22.738], [9.969, 8.312, 17.013], [10.71, 8.144, 18.791], [2.553, 4.84, 24.218], [6.65, 10.15, 18.589], [10.57, 6.59, 22.454], [9.283, 8.843, 13.99], [7.687, 2.242, 16.333], [6.821, 2.976, 18.614], [4.926, 4.22, 12.509], [10.403, 6.586, 12.918], [4.031, 10.113, 18.514], [2.884, 2.352, 12.656], [4.176, 10.291, 15.223], [9.092, 8.565, 19.938], [2.139, 9.044, 15.752], [10.721, 9.848, 15.674], [7.646, 0.43, 13.689], [1.118, 10.064, 18.736], [3.017, 6.714, 15.905], [3.447, 3.297, 16.673], [3.905, 1.281, 20.364], [6.92, 6.782, 15.885]]}, "run_times": ["melt and quench of 2 cells with the learned potential PET-MAD, 64 runs (161 atoms): 1,944 to 5,264 s each on 4 vCPUs (AMD EPYC, Intel Xeon).", "r²SCAN relaxation in VASP, 128 runs (161 atoms): 1,142 to 6,429 s each on 16 vCPUs (AMD EPYC, Intel Xeon).", "HSE06 single point in VASP, 4 runs (161 atoms): 1,401 to 2,580 s each on 16 vCPUs (AMD EPYC)."]}